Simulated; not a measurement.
{"formula": "Tl2AgAlF6", "space_group": "Fm-3m", "property": "relaxed structure and formation energy", "method": {"name": "r²SCAN", "program": "our DFT code", "known_error": "On oxides and halides in our tests, it missed measured formation enthalpies by 0.07 eV per atom and volumes by 1% on average. Its competing phases and elements may have used any of our builds. Put on one zero, their energies agreed within 0.13 meV per atom in nine of ten, but about one magnetic run in fifty ended in another state."}, "notes": ["A learned potential took the relaxation's first steps, and DFT finished it. No distortion of lower symmetry was looked for, except any that an order of spins or orbitals brings, so the crystal may be unstable against one.", "The values with spin–orbit coupling rest on a further run, with no atom moved. All the others leave it out. In our tests on six compounds, our DFT code and VASP differed by 0.01 eV per atom on average in the coupling's effect on the formation energy.", "The hull is built from a list of measured and predicted phases of these elements, in the same method. Most of those were relaxed by a learned potential and then loosely by DFT, which in a few left the potential's cell as it was.", "In our tests the cohesive energies of 22 transition metals missed by 0.4 eV per atom on average, and a compound carries its elements' errors in proportion.", "Without spin–orbit coupling, which lowers free atoms of Tl, Pb, Bi and Po, the cohesive energy is too high.", "The formation energy is relative to hcp Tl, fcc Ag, fcc Al and F₂ molecules.", "Our list of phases has no other structure of this formula, so none was compared.", "r²SCAN puts Cu's and Ag's filled d levels too high, so such a compound's gap is typically 1 to 2 eV too narrow, and can close.", "With spin–orbit coupling a gap in r²SCAN is usually too narrow, so it needn't be nearer the real one than the gap without."], "values": {"formation_energy_eV_per_atom": -2.602, "energy_above_hull_meV_per_atom": 0, "cohesive_energy_eV_per_atom": 4.19, "band_gap_eV": 3.51, "gap_is_direct": true, "least_direct_gap_eV": 3.51, "density_g_per_cm3": 7.15, "volume_Å3_per_atom": 15.28, "magnetic_order": "none", "formation_energy_with_spin_orbit_eV_per_atom": -2.56, "band_gap_with_spin_orbit_eV": 3.3, "least_direct_gap_with_spin_orbit_eV": 3.3, "dimensions_of_bonding": 3, "is_polar": false, "nearest_neighbours_Å": {"Al–F": 1.81, "Ag–F": 2.43, "Tl–F": 3.02}, "neighbours": {"Tl": "12 F at 3.02 Å [distorted TlF₁₂ cuboctahedron]", "Ag": "6 F at 2.43 Å [AgF₆ octahedron]", "Al": "6 F at 1.81 Å [AlF₆ octahedron]", "F": "1 Al at 1.81 Å, 1 Ag at 2.43 Å (Al–F–Ag 180°) and 4 Tl at 3.02 Å"}, "shortest_distances_of_other_pairs_Å": {"Tl–Ag": 3.67, "Tl–Al": 3.67}, "lowest_mixture_of_other_formulas": [{"formula": "TlAlF4", "space_group": "C2/c", "share_of_atoms": 0.525, "formation_energy_eV_per_atom": -3.263, "structure_is_from": "the Materials Project"}, {"formula": "Tl3F5", "space_group": "Pnma", "share_of_atoms": 0.2, "formation_energy_eV_per_atom": -2.007, "structure_is_from": "Alexandria"}, {"formula": "Ag2F", "space_group": "P-3m1", "share_of_atoms": 0.15, "formation_energy_eV_per_atom": -0.847, "structure_is_from": "the Materials Project"}, {"formula": "Tl3AlF6", "space_group": "Pnma", "share_of_atoms": 0.125, "formation_energy_eV_per_atom": -2.735, "structure_is_by_analogy": true}], "energy_above_that_mixture_meV_per_atom": -18}, "structure": {"cell": {"a": 8.486}, "sites": [["Tl", "8c", 0.25, 0.25, 0.25], ["Ag", "4a", 0, 0, 0], ["Al", "4b", 0.5, 0.5, 0.5], ["F", "24e", 0.2861, 0, 0]], "relaxed_in": "r²SCAN", "before_relaxation": {"source": "a calculated one from the Open Quantum Materials Database", "space_group": "Fm-3m", "cell": {"a": 8.369}, "sites": [["Tl", "8c", 0.25, 0.25, 0.25], ["Ag", "4a", 0, 0, 0], ["Al", "4b", 0.5, 0.5, 0.5], ["F", "24e", 0.2837, 0, 0]]}}, "notes_on_the_results": {"notes": ["Through its 12 F, Tl shares faces with 6 Tl, 4 Ag and 4 Al, and corners with 12 Tl. Through its 6 F, Ag shares faces with 8 Tl, and corners with 6 Al. Through its 6 F, Al shares faces with 8 Tl, and corners with 6 Ag.", "No moments survive from a start with parallel spins.", "The band gap is direct, at X."]}, "run_times": {"relaxation_and_ground_state": ["The learned potential PET-MAD, first guess at the structure, which DFT may not use (10 atoms): 12 s on 4 vCPUs (Intel Xeon).", "Our DFT code, r²SCAN single point, 2 runs (10 atoms, 4×4×4 k-mesh): 5 s (spin-polarised) and 6 s on 4 vCPUs (Intel Xeon).", "Our DFT code, r²SCAN relaxation, 2 runs (10 atoms): 6 s (6×6×6 k-mesh, 2 steps) and 10 s (4×4×4 k-mesh, 5 steps) on 4 vCPUs (Intel Xeon).", "Our DFT code, r²SCAN single point with band energies, 3 runs (10 atoms, 4×4×4 k-mesh): from 4 s (bands at 6 k-points) to 6 s (bands at 17 k-points) on 4 vCPUs (Intel Xeon), summing to 16 s.", "Our DFT code, r²SCAN+SOC single point with band energies (10 atoms, 4×4×4 k-mesh, bands at 7 k-points): 8 s on 4 vCPUs (Intel Xeon).", "Our DFT code, r²SCAN+SOC single point with band energies (10 atoms, 4×4×4 k-mesh, with a search for the band edges over many further k-points): 5 s on 16 vCPUs (AMD EPYC).", "Together these used 5.5 vCPU-minutes."]}}